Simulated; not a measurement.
{"formula": "CsSnI4", "space_group": "Cmcm", "property": "relaxed structure and formation energy", "method": {"name": "r²SCAN+rVV10", "program": "dft", "known_error": "On layered crystals in our tests, it missed measured formation enthalpies by 0.08 eV per atom and volumes by 1.9% on average. Its competing phases and elements may have used any of our builds. Put on one zero, their energies agreed within 0.13 meV per atom in nine of ten, but about one magnetic run in fifty ended in another state."}, "notes": ["A learned potential took the relaxation's first steps, and DFT finished it. No distortion of lower symmetry was looked for, except any that an order of spins or orbitals brings, so the crystal may be unstable against one.", "The values with spin–orbit coupling rest on a further run, with no atom moved. All the others leave it out.", "The hull is built from a list of measured and predicted phases of these elements, in the same method. Most of those were relaxed by a learned potential and then loosely by DFT, which in a few left the potential's cell as it was.", "The states at the Fermi level are averaged over about 0.1 eV.", "A label such as I1 counts that element's sites, in the structure's order.", "The formation energy is relative to bcc Cs, grey Sn and solid I₂.", "Our list of phases has no other structure of this formula, so none was compared."], "caution": "Some of these results are doubtful; see the notes after them.", "values": {"formation_energy_eV_per_atom": -0.874, "energy_above_hull_meV_per_atom": 67, "cohesive_energy_eV_per_atom": 2.55, "band_gap_eV": 0.0, "states_at_fermi_level_per_eV_per_atom": 0.25, "unenhanced_sommerfeld_coefficient_mJ_per_K2_per_mol_of_atoms": 0.59, "density_g_per_cm3": 4.62, "volume_Å3_per_atom": 45.46, "magnetic_order": "none", "formation_energy_with_spin_orbit_eV_per_atom": -0.868, "band_gap_with_spin_orbit_eV": 0.0, "states_at_fermi_level_with_spin_orbit_per_eV_per_atom": 0.25, "dimensions_of_bonding": 2, "is_polar": false, "nearest_neighbours_Å": {"Sn–I": 2.82, "Cs–I": 4.08}, "neighbours": {"Cs": "11 I at 4.08 to 4.30 Å [2 more I at 5.04 Å]", "Sn": "6 I (2 at 2.82, 2 at 3.05 and 2 at 3.07 Å) [SnI₆ octahedron, angles 84 to 98°]", "I1": "2 Sn at 3.07 Å (180° apart) and 4 Cs at 4.30 Å", "I2": "2 Sn at 3.05 Å (167° apart) and 3 Cs (2 at 4.12 and 1 at 4.19 Å)", "I3": "1 Sn at 2.82 Å and 2 Cs at 4.08 Å"}, "lowest_mixture_of_other_formulas": [{"formula": "Cs2SnI6", "space_group": "Fm-3m", "share_of_atoms": 0.75, "formation_energy_eV_per_atom": -1.08, "structure_is_from": "the Materials Project"}, {"formula": "SnI2", "space_group": "P3m1", "share_of_atoms": 0.25, "formation_energy_eV_per_atom": -0.523, "structure_is_by_analogy": true}], "energy_above_that_mixture_meV_per_atom": 67}, "structure": {"cell": {"a": 6.058, "b": 21.911, "c": 8.22}, "sites": [["Cs", "4c", 0, 0.3971, 0.25], ["Sn", "4c", 0, 0.1038, 0.25], ["I", "4a", 0, 0, 0], ["I", "4c", 0, 0.5885, 0.25], ["I", "8f", 0, 0.1885, -0.0078]], "relaxed_in": "r²SCAN+rVV10", "before_relaxation": {"source": "a calculated one from the Alexandria database", "space_group": "Cmcm", "cell": {"a": 6.069, "b": 23.616, "c": 8.512}, "sites": [["Cs", "4c", 0, 0.4016, 0.25], ["Sn", "4c", 0, 0.0988, 0.25], ["I", "4a", 0, 0, 0], ["I", "4c", 0, 0.5807, 0.25], ["I", "8f", 0, 0.1795, 0]]}}, "notes_on_the_results": {"notes": ["Through its 6 I, Sn shares corners with 4 Sn (Sn–I–Sn 167 to 180°). That count leaves out Cs.", "The strongest bonds, judged by their lengths, form layers, and the shortest contact between those is I–I at 4.06 Å.", "No moments survive from a start with parallel spins.", "Its electrons could fill whole bands, but these overlap the next by at least 0.83 eV.", "In our runs, under 1% of the halogen-rich crystals that began from a measured structure were metals without moments. So the real crystal may distort, split its valences or take moments, and have a gap, though HSE06 seldom opened one in such a metal's own structure."]}, "run_times": {"relaxation_and_ground_state": ["The learned potential PET-MAD, first guess at the structure, which DFT may not use (12 atoms): 15 s on 4 vCPUs (AMD EPYC).", "r²SCAN+rVV10 single point, 3 runs (12 atoms): from 11 s (36 k-points, light settings) to 33 s (36 k-points, spin-polarised, light settings) on 4 vCPUs, summing to 74 s.", "r²SCAN+rVV10 relaxation, 2 runs (12 atoms): 64 s (80 k-points, 9 steps) and 2.8 min (162 k-points, 6 steps) on 4 vCPUs.", "r²SCAN+rVV10 single point with band energies (12 atoms, 120 k-points, bands at 102 k-points): 92 s on 4 vCPUs (Intel Xeon 6975P-C).", "r²SCAN+rVV10 single point with density of states (12 atoms, 36 k-points, 288-point k-mesh for the density of states): 42 s on 4 vCPUs (Intel Xeon 6975P-C).", "r²SCAN+rVV10+SOC single point with density of states (12 atoms, 36 k-points, 288-point k-mesh for the density of states): 5 s on one H100 GPU.", "Together these used 30 vCPU-minutes and 5 s of an H100."]}}